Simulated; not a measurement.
{"formula": "FeGaF5", "space_group": "C2/m", "property": "band gap", "method": {"name": "HSE06, without phonons or spin–orbit coupling", "program": "dft", "known_error": "In our tests on 44 magnetic insulators of 3d metals, HSE06 missed the measured gap, mostly an edge of absorption, by 0.7 eV on average, and was usually too wide."}, "notes": ["Whether the gap is direct is judged in the zone of the magnetic cell, which is twice as large as the crystal's primitive cell and folds its bands.", "Excitations within a partly filled d shell can absorb light far below this gap.", "The remaining notes are on the crystal's structure and ground state.", "r²SCAN+U can choose the wrong magnetic order, or give one to a crystal that really has none.", "With a U, an order of the d orbitals can distort a crystal far more than it really does."], "structure": {"cell": {"a": 9.65, "b": 3.709, "c": 6.259, "beta": 128.48}, "sites": [["Fe", "2a", 0, 0, 0], ["Ga", "2d", 0, 0.5, 0.5], ["F", "2c", 0, 0, 0.5], ["F", "4i", 0.2525, 0, 0.2934], ["F", "4i", 0.4752, 0, 0.1754]], "relaxed_in": "r²SCAN+U (U = 2.5 eV on Fe)", "starting_structure": "a calculated one from the Alexandria database"}, "values": {"band_gap_eV": 3.78, "gap_type": "direct", "least_direct_gap_eV": 3.78, "sizes_of_the_largest_moments_within_atomic_spheres_μB": {"Fe": 3.41}}, "ground_state": {"method": "r²SCAN+U", "program": "dft", "energy_above_hull_meV_per_atom": 27, "band_gap_eV": 3.1, "magnetic_order": "antiferromagnetic"}, "notes_on_the_results": {"notes": ["The remaining notes are on the crystal's structure and ground state.", "The crystal's relaxation began in space group C2/c with 14 atoms in the primitive cell, and ended within 0.03 Å of the higher symmetry of space group C2/m."]}, "run_times": {"this_property": ["HSE06 single point with band energies (14 atoms, 36 k-points, bands at 6 k-points, spin-polarised): 27 s on 16 vCPUs (AMD EPYC)."]}}